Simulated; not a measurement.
{"material": "amorphous SiO₂/largely crystalline HfO₂ with an oxide layer of 50% Hg and 50% Ta", "family": "dipole layers between amorphous silica and largely crystalline hafnia", "design": {"dopant": "Hg", "codopant": "Ta", "share": 50}, "added_cations_1e14_per_cm2": {"Hg": 3.63, "Ta": 3.63}, "method": "Learned potentials made this structure. NEP89 quenched the two films, and PET-MAD relaxed them, and then, with every mass set to 25 u, melted the middle of the stack at 5000 K, held it at 3200 K for 4.5 ps, cooled it to 1400 K in 9 ps and then to 100 K, and relaxed it. r²SCAN at 500 eV (PAW, Γ point, dipole correction) then relaxed it for up to 12 steps, towards 0.12 eV/Å. Atoms tagged 0 stayed where the potentials put them, and those tagged 2 moved as one body. The undoped stacks' and crystalline oxides' values were calculated beforehand in the DFT code, with the same PAW files. A threshold shift is the vacuum step of a blank, which is the same stack with a layer of HfO₂, less this stack's.", "check_against_measurements": "This method missed its check: for six elements, differences between mean shifts were 0.32 V off, where 0.25 was allowed and predicting no change gives 0.44. That supports a large change's direction, and not its size. The other quantities are unchecked. No measured shift was compared for Hg.", "limits": "There is no silicon channel, gate metal or fixed charge, and the layer was put at the interface by hand. The potentials have no explicit long-range electrostatics. PET-MAD's energies favour large dipoles more than r²SCAN's do, so it probably exaggerates differences between layers. The slab's free faces can set its gap. The melt's height is fixed by an assumed volume for each oxide, which the added thickness mostly repeats.", "note": "This is one small glass. Its step scatters from glass to glass by 0.6 to 1.2 V, depending on the layer, so only the mean of many is a prediction. A state's shares are as the DFT code divides it among the atoms, and another division would give other shares.", "zero_of_the_shifts": "The blank only adds HfO₂ to HfO₂, which should shift nothing, yet its vacuum step lies 0.26 ± 0.05 V from that of the stack with no layer, for an unknown cause. So the zero of these shifts is unsure by about that much, and those from the blank were mostly more negative than the measured ones.", "left_out_of_the_mean_because": "the gap was under 0.2 eV", "r2SCAN": {"vacuum_step_hafnia_less_silica_eV": -1.57, "slab_gap_eV": 0.048, "highest_filled_state_shares": {"Si": 0.02, "O": 0.86, "Hf": 0.01, "Hg": 0.1, "Ta": 0.01}, "lowest_empty_state_shares": {"Si": 0.0, "O": 0.87, "Hf": 0.02, "Hg": 0.09, "Ta": 0.01}, "threshold_shift_V": 0.719, "largest_force_left_eV_per_angstrom": 0.102, "dopants": {"Hg": {"effective_coordination_number": 2.25, "oxygen_bond_angstrom": 2.122, "share_of_its_oxygens_on_Si": 0.25, "share_of_its_oxygens_on_Hf": 0.62}, "Ta": {"effective_coordination_number": 4.94, "oxygen_bond_angstrom": 1.935, "share_of_its_oxygens_on_Si": 0.06, "share_of_its_oxygens_on_Hf": 0.78}}, "Si_O_Si_bridges": 46, "oxygens_on_one_Si": 4, "O_O_bonds": 0}, "structure_from_the_learned_potentials": {"cell_angstrom": [10.5, 10.5, 30.0], "elements": "Si O Si O O O O O O Si O O O O Si Si O Si O Si O O O O Si O Si Si O O Si O O Si Si Si O O O Si O Si O O O Si Si Si Si O O O O O O O O O O O Si Si O O Si O O Si O O O O O O O Hf Hf O O Hf O O O Hf O O Hf O Hf O O Hf O Hf O O Hf Hf O O Hf O O Hf O O O O Hf Hf Hf O O O O O Hf O Hf O O O O O O O O Hf Hf O O O Hf Hf Hf O O O O O O Hf Hf O O O Hg O Ta O O Hg O O Ta O O Hg Ta Ta O O O O Hg O", "tags": "0001010000110101000111100111100111110110010100100001100100011101111000111121211111212121212121111122121121212222111221222221121112212212122212221111111111111111111111", "positions_angstrom": [[9.522, 5.212, 6.712], [1.116, 10.161, 7.922], [8.882, 2.516, 6.705], [2.142, 9.645, 12.014], [2.77, 6.05, 5.879], [8.236, 3.203, 12.664], [8.828, 3.955, 5.928], [6.67, 3.954, 9.278], [2.35, 8.626, 5.997], [1.227, 9.735, 6.333], [0.274, 7.907, 12.641], [9.631, 5.445, 12.729], [7.623, 1.512, 6.438], [4.639, 8.212, 10.432], [9.323, 7.994, 6.652], [3.374, 4.412, 9.453], [2.025, 3.406, 5.617], [4.542, 7.228, 9.163], [2.175, 1.933, 7.668], [3.042, 0.293, 11.323], [8.318, 1.063, 11.122], [0.78, 1.791, 9.858], [2.543, 1.778, 11.809], [5.944, 7.46, 8.344], [6.15, 8.318, 6.964], [4.604, 0.007, 11.622], [9.469, 7.012, 12.331], [10.126, 8.053, 9.746], [2.869, 0.282, 9.7], [8.635, 5.38, 8.08], [1.447, 2.0, 6.21], [1.242, 10.272, 16.894], [6.135, 2.339, 11.244], [7.019, 8.286, 13.965], [9.433, 4.038, 11.98], [1.45, 2.724, 11.044], [1.71, 0.561, 5.49], [4.252, 3.088, 9.679], [5.849, 8.527, 12.828], [3.375, 7.465, 6.448], [9.518, 6.581, 5.869], [7.375, 1.888, 12.208], [7.717, 8.217, 6.544], [4.251, 5.742, 9.782], [3.365, 7.484, 8.073], [2.111, 4.739, 6.593], [1.646, 8.102, 11.776], [8.258, 4.146, 9.055], [6.875, 0.624, 7.604], [3.033, 4.495, 7.889], [9.944, 7.774, 8.158], [6.891, 9.496, 10.599], [0.305, 3.182, 12.068], [5.924, 9.937, 7.056], [8.842, 2.826, 8.303], [9.604, 9.525, 10.196], [4.935, 7.755, 5.992], [0.576, 4.932, 7.092], [10.242, 9.147, 5.963], [1.177, 7.964, 10.188], [8.207, 10.301, 10.103], [5.785, 2.677, 9.716], [5.98, 1.523, 8.596], [9.253, 7.048, 10.695], [5.515, 9.185, 11.395], [9.041, 4.276, 10.435], [8.212, 7.6, 13.114], [1.67, 0.915, 8.82], [10.326, 1.927, 6.333], [8.086, 10.448, 8.449], [2.091, 4.094, 10.402], [2.709, 6.997, 12.087], [3.135, 9.203, 18.768], [10.136, 9.28, 18.833], [1.424, 4.635, 24.506], [1.45, 10.357, 19.063], [8.429, 6.08, 22.976], [8.326, 3.543, 20.631], [8.186, 8.887, 20.172], [10.095, 7.839, 20.353], [10.216, 6.595, 18.781], [8.611, 1.034, 20.824], [6.672, 2.244, 22.5], [10.211, 2.528, 20.42], [1.417, 2.192, 24.443], [8.471, 6.31, 20.829], [3.172, 3.487, 24.082], [2.937, 6.552, 18.623], [6.674, 3.494, 24.086], [1.333, 1.059, 20.818], [4.927, 9.886, 24.502], [3.259, 2.581, 20.35], [10.171, 7.487, 22.485], [3.231, 7.715, 20.256], [3.082, 1.188, 18.882], [1.442, 6.321, 20.815], [6.458, 0.738, 15.525], [4.78, 10.453, 18.946], [6.677, 10.214, 22.689], [8.43, 9.892, 24.5], [6.611, 2.404, 20.391], [3.177, 4.958, 22.69], [10.124, 1.264, 18.821], [6.566, 7.553, 20.442], [10.173, 10.213, 22.679], [4.788, 10.398, 15.081], [3.172, 2.237, 22.494], [6.286, 2.878, 15.671], [4.927, 0.829, 22.98], [10.177, 8.741, 24.068], [1.424, 0.826, 22.968], [10.166, 2.241, 22.489], [3.168, 3.919, 18.697], [8.364, 7.684, 17.07], [1.501, 3.603, 20.687], [8.425, 2.199, 24.452], [4.927, 6.077, 22.979], [6.78, 3.573, 18.59], [3.178, 8.74, 24.072], [6.687, 7.492, 22.494], [3.18, 7.486, 22.49], [3.179, 10.21, 22.682], [4.921, 4.638, 24.51], [5.252, 5.714, 17.072], [3.235, 6.924, 15.446], [1.426, 7.444, 24.438], [4.82, 1.006, 20.803], [1.494, 5.033, 19.211], [8.303, 4.896, 19.095], [8.436, 7.448, 24.451], [6.676, 4.965, 22.697], [1.233, 5.416, 17.022], [8.425, 0.833, 22.974], [1.426, 6.072, 22.972], [5.173, 3.34, 17.278], [4.92, 2.195, 24.456], [5.214, 1.33, 17.355], [4.932, 7.445, 24.449], [8.426, 4.642, 24.507], [10.176, 4.959, 22.686], [5.004, 3.494, 20.59], [6.682, 8.742, 24.078], [10.172, 3.488, 24.078], [1.428, 9.886, 24.493], [6.917, 6.449, 18.808], [4.878, 6.44, 20.903], [5.604, 4.237, 14.176], [5.752, 8.82, 17.629], [6.527, 7.289, 17.01], [5.066, 8.868, 20.297], [6.842, 1.242, 13.546], [4.143, 5.993, 13.094], [1.411, 8.823, 20.523], [6.758, 0.653, 19.251], [10.001, 6.372, 16.848], [10.364, 7.47, 15.432], [6.417, 7.243, 15.059], [9.762, 9.542, 16.003], [8.603, 0.045, 19.003], [3.258, 5.746, 16.759], [10.186, 4.052, 19.014], [8.665, 5.094, 16.96], [8.133, 0.249, 17.127], [3.64, 4.01, 16.074], [2.996, 10.258, 15.918], [7.553, 9.57, 14.783]]}, "structure_after_r2SCAN": {"cell_angstrom": [10.5, 10.5, 30.0], "elements": "Si O Si O O O O O O Si O O O O Si Si O Si O Si O O O O Si O Si Si O O Si O O Si Si Si O O O Si O Si O O O Si Si Si Si O O O O O O O O O O O Si Si O O Si O O Si O O O O O O O Hf Hf O O Hf O O O Hf O O Hf O Hf O O Hf O Hf O O Hf Hf O O Hf O O Hf O O O O Hf Hf Hf O O O O O Hf O Hf O O O O O O O O Hf Hf O O O Hf Hf Hf O O O O O O Hf Hf O O O Hg O Ta O O Hg O O Ta O O Hg Ta Ta O O O O Hg O", "tags": "0001010000110101000111100111100111110110010100100001100100011101111000111121211111212121212121111122121121212222111221222221121112212212122212221111111111111111111111", "positions_angstrom": [[9.522, 5.212, 6.712], [1.116, 10.161, 7.922], [8.882, 2.516, 6.705], [2.066, 9.699, 12.034], [2.77, 6.05, 5.879], [8.236, 3.108, 12.687], [8.828, 3.955, 5.928], [6.67, 3.954, 9.278], [2.35, 8.626, 5.997], [1.227, 9.735, 6.333], [0.265, 7.861, 12.608], [9.638, 5.37, 12.756], [7.623, 1.512, 6.438], [4.565, 8.283, 10.362], [9.323, 7.994, 6.652], [3.375, 4.412, 9.447], [2.025, 3.406, 5.617], [4.542, 7.228, 9.163], [2.175, 1.933, 7.668], [3.015, 0.31, 11.33], [8.376, 1.06, 11.04], [0.78, 1.791, 9.857], [2.551, 1.803, 11.81], [5.944, 7.46, 8.344], [6.15, 8.318, 6.964], [4.566, 0.004, 11.67], [9.505, 6.911, 12.256], [10.155, 8.014, 9.73], [2.867, 0.287, 9.711], [8.635, 5.38, 8.08], [1.447, 2.0, 6.21], [1.045, 9.774, 16.534], [6.154, 2.294, 11.234], [6.919, 8.007, 13.762], [9.419, 3.966, 11.99], [1.45, 2.728, 11.033], [1.71, 0.561, 5.49], [4.259, 3.098, 9.698], [5.741, 8.374, 12.712], [3.375, 7.465, 6.448], [9.518, 6.581, 5.869], [7.416, 1.801, 12.141], [7.717, 8.217, 6.544], [4.245, 5.75, 9.802], [3.365, 7.484, 8.073], [2.111, 4.739, 6.593], [1.64, 8.138, 11.757], [8.258, 4.146, 9.055], [6.875, 0.624, 7.604], [3.033, 4.495, 7.889], [9.944, 7.774, 8.158], [6.851, 9.537, 10.611], [0.306, 3.144, 12.076], [5.924, 9.937, 7.056], [8.842, 2.826, 8.303], [9.555, 9.432, 10.234], [4.935, 7.755, 5.992], [0.576, 4.932, 7.092], [10.242, 9.147, 5.963], [1.21, 7.998, 10.171], [8.202, 10.264, 10.08], [5.79, 2.676, 9.71], [5.98, 1.523, 8.596], [9.364, 6.907, 10.628], [5.458, 9.193, 11.348], [9.016, 4.228, 10.458], [8.166, 7.491, 12.907], [1.67, 0.915, 8.82], [10.326, 1.927, 6.333], [8.086, 10.448, 8.449], [2.087, 4.107, 10.404], [2.77, 7.126, 12.126], [2.977, 8.716, 18.441], [9.966, 8.782, 18.49], [1.256, 4.146, 24.162], [1.276, 9.857, 18.727], [8.261, 5.591, 22.632], [8.179, 3.08, 20.296], [8.031, 8.425, 19.874], [9.939, 7.351, 20.039], [10.036, 6.098, 18.449], [8.43, 0.58, 20.472], [6.504, 1.756, 22.156], [10.058, 2.07, 20.086], [1.249, 1.703, 24.1], [8.311, 5.836, 20.479], [3.004, 2.998, 23.738], [2.753, 6.077, 18.318], [6.506, 3.005, 23.743], [1.216, 0.604, 20.464], [4.759, 9.397, 24.159], [3.032, 2.042, 20.006], [10.002, 6.998, 22.141], [3.059, 7.256, 19.948], [2.883, 0.695, 18.488], [1.244, 5.853, 20.459], [6.33, 0.482, 15.306], [4.605, 9.974, 18.586], [6.509, 9.725, 22.346], [8.261, 9.403, 24.157], [6.488, 1.938, 20.04], [3.009, 4.469, 22.347], [10.0, 0.767, 18.523], [6.408, 7.104, 20.119], [10.005, 9.724, 22.335], [4.598, 10.224, 14.826], [3.003, 1.748, 22.151], [6.077, 2.571, 15.423], [4.759, 0.34, 22.637], [10.008, 8.252, 23.725], [1.256, 0.337, 22.624], [9.997, 1.752, 22.145], [3.045, 3.429, 18.358], [8.224, 7.276, 16.791], [1.334, 3.149, 20.335], [8.257, 1.71, 24.108], [4.759, 5.588, 22.635], [6.597, 3.168, 18.307], [3.01, 8.251, 23.729], [6.519, 7.004, 22.15], [3.012, 6.997, 22.146], [3.01, 9.721, 22.338], [4.753, 4.149, 24.167], [5.064, 5.322, 16.802], [3.093, 6.678, 15.223], [1.258, 6.955, 24.094], [4.615, 0.548, 20.434], [1.312, 4.566, 18.874], [8.163, 4.458, 18.778], [8.268, 6.96, 24.107], [6.508, 4.476, 22.353], [1.06, 5.009, 16.66], [8.256, 0.344, 22.63], [1.258, 5.583, 22.628], [4.944, 3.006, 17.021], [4.751, 1.706, 24.112], [5.092, 0.964, 17.118], [4.764, 6.956, 24.105], [8.258, 4.154, 24.164], [10.007, 4.47, 22.343], [4.808, 2.974, 20.246], [6.514, 8.253, 23.735], [10.004, 3.0, 23.734], [1.259, 9.397, 24.149], [6.796, 6.027, 18.469], [4.719, 5.962, 20.52], [5.46, 3.912, 13.85], [5.589, 8.387, 17.304], [6.355, 6.849, 16.695], [4.9, 8.417, 19.996], [6.916, 0.99, 13.412], [4.066, 5.75, 12.82], [1.237, 8.359, 20.194], [6.595, 0.153, 18.94], [9.816, 5.952, 16.526], [10.222, 7.174, 15.191], [6.341, 6.85, 14.757], [9.499, 9.143, 15.73], [8.464, -0.431, 18.727], [3.056, 5.409, 16.433], [10.024, 3.563, 18.652], [8.479, 4.684, 16.618], [7.995, -0.068, 16.864], [3.46, 3.673, 15.741], [2.772, 9.873, 15.521], [7.388, 9.246, 14.685]]}, "run_times": ["melt and quench of 2 cells with the learned potential PET-MAD, 64 runs (166 atoms): 2,967 to 5,848 s each on 4 vCPUs (AMD EPYC, Intel Xeon).", "r²SCAN relaxation, 120 runs (166 atoms): 178 to 1,209 s each on 16 vCPUs (AMD EPYC, Intel Xeon).", "HSE06 single point, 3 runs (166 atoms): 631 to 930 s each on 16 vCPUs (AMD EPYC, Intel Xeon)."]}